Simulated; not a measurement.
{"material": "amorphous SiO₂/largely crystalline HfO₂ with an oxide layer of Rb", "family": "dipole layers between amorphous silica and largely crystalline hafnia", "design": {"dopant": "Rb", "codopant": null, "share": 50}, "added_cations_1e14_per_cm2": {"Rb": 7.26}, "method": "Learned potentials made this structure. NEP89 quenched the two films, and PET-MAD relaxed them, and then, with every mass set to 25 u, melted the middle of the stack at 5000 K, held it at 3200 K for 4.5 ps, cooled it to 1400 K in 9 ps and then to 100 K, and relaxed it. r²SCAN at 500 eV (PAW, Γ point, dipole correction) then relaxed it for up to 12 steps, towards 0.12 eV/Å. Atoms tagged 0 stayed where the potentials put them, and those tagged 2 moved as one body. The undoped stacks' and crystalline oxides' values were calculated beforehand in the DFT code, with the same PAW files. A threshold shift is the vacuum step of a blank, which is the same stack with a layer of HfO₂, less this stack's.", "check_against_measurements": "This method missed its check: for six elements, differences between mean shifts were 0.32 V off, where 0.25 was allowed and predicting no change gives 0.44. That supports a large change's direction, and not its size. The other quantities are unchecked. No measured shift was compared for Rb.", "limits": "There is no silicon channel, gate metal or fixed charge, and the layer was put at the interface by hand. The potentials have no explicit long-range electrostatics. PET-MAD's energies favour large dipoles more than r²SCAN's do, so it probably exaggerates differences between layers. The slab's free faces can set its gap. The melt's height is fixed by an assumed volume for each oxide, which the added thickness mostly repeats.", "note": "This is one small glass. Its step scatters from glass to glass by 0.6 to 1.2 V, depending on the layer, so only the mean of many is a prediction. A state's shares are as the DFT code divides it among the atoms, and another division would give other shares.", "zero_of_the_shifts": "The blank only adds HfO₂ to HfO₂, which should shift nothing, yet its vacuum step lies 0.26 ± 0.05 V from that of the stack with no layer, for an unknown cause. So the zero of these shifts is unsure by about that much, and those from the blank were mostly more negative than the measured ones.", "threshold_shift_of_all_cells_V": {"mean": -2.166, "standard_error": 0.126, "cells": 112, "mean_from_the_stack_with_no_layer": -1.906}, "r2SCAN": {"vacuum_step_hafnia_less_silica_eV": 0.599, "slab_gap_eV": 3.116, "highest_filled_state_shares": {"Si": 0.0, "O": 0.92, "Hf": 0.05, "Rb": 0.03}, "lowest_empty_state_shares": {"Si": 0.3, "O": 0.63, "Hf": 0.0, "Rb": 0.07}, "threshold_shift_V": -2.681, "largest_force_left_eV_per_angstrom": 0.06, "dopants": {"Rb": {"effective_coordination_number": 4.94, "oxygen_bond_angstrom": 2.857, "share_of_its_oxygens_on_Si": 0.55, "share_of_its_oxygens_on_Hf": 0.48}}, "Si_O_Si_bridges": 47, "oxygens_on_one_Si": 3, "O_O_bonds": 0}, "structure_from_the_learned_potentials": {"cell_angstrom": [10.5, 10.5, 29.0], "elements": "Si Si Si O O Si O Si O O O O O Si O Si O Si O O O Si O O Si O O O O O Si Si Si O Si Si O Si O O O O Si O Si O O O O O Si Si O O O Si Si O O O Si O O Si O O O O O O O O Hf O O O Hf O O O O O O O O O O O Hf Hf O O O O Hf O Hf Hf Hf Hf Hf O O O O Hf O Hf O Hf Hf O O O O Hf O O Hf O Hf Hf Hf O O Hf Hf O Hf Hf O O O O Hf O O O O O O O O O Rb O O O O Rb Rb Rb Rb Rb Rb Rb", "tags": "100000100111101010100010000011111100110000011010001111111110111101101000122212212212222111111221112121211212122211211122211221112212212111221221111111111111", "positions_angstrom": [[4.924, 5.471, 12.798], [4.351, 6.326, 8.616], [2.448, 8.462, 7.767], [2.838, 4.144, 5.927], [7.627, 9.33, 5.069], [5.653, 1.527, 7.516], [5.304, 0.541, 8.732], [7.677, 0.293, 5.764], [6.146, 0.677, 6.197], [0.612, 4.833, 12.395], [7.182, 7.46, 12.032], [3.799, 6.346, 10.161], [2.119, 7.039, 11.981], [7.079, 5.138, 5.869], [7.847, 9.557, 10.326], [1.261, 4.443, 6.177], [0.986, 2.758, 9.874], [0.442, 7.311, 6.118], [4.458, 8.647, 10.199], [1.574, 8.473, 6.384], [0.241, 3.421, 5.376], [9.214, 2.897, 5.692], [8.489, 5.144, 12.129], [8.537, 1.519, 5.033], [8.112, 7.9, 5.699], [5.745, 7.101, 8.458], [7.882, 7.853, 7.32], [10.353, 6.924, 7.568], [9.58, 4.301, 10.024], [8.835, 9.356, 12.443], [0.354, 7.241, 9.153], [9.42, 9.457, 10.877], [7.323, 6.01, 11.32], [0.935, 5.841, 9.758], [7.291, 6.694, 8.309], [4.309, 4.074, 6.605], [4.65, 7.045, 12.563], [7.268, 9.076, 11.819], [3.362, 9.729, 8.115], [4.557, 2.524, 6.918], [8.149, 4.062, 5.308], [8.451, 0.153, 7.181], [8.473, 1.536, 8.05], [9.92, 8.038, 10.243], [4.234, 10.062, 9.454], [7.405, 5.312, 7.461], [1.498, 8.364, 9.056], [3.285, 7.091, 7.681], [7.002, 2.208, 8.12], [9.685, 7.836, 5.265], [3.641, 7.665, 11.406], [9.761, 4.263, 11.661], [7.807, 6.333, 9.798], [3.348, 4.805, 12.692], [9.808, 2.622, 11.889], [10.278, 1.774, 10.546], [4.309, 10.424, 12.241], [9.061, 1.512, 9.531], [4.168, 1.027, 13.342], [4.376, 4.826, 8.04], [1.965, 5.716, 12.892], [5.964, 5.129, 11.483], [3.876, 0.524, 10.73], [0.534, 4.304, 9.301], [0.984, 4.418, 7.796], [0.047, 0.181, 10.903], [3.359, 9.106, 12.359], [9.368, 2.627, 7.29], [5.963, 9.884, 12.277], [7.318, 6.586, 5.135], [1.026, 5.926, 5.539], [5.529, 4.662, 5.68], [0.802, 9.898, 19.77], [3.848, 6.403, 22.145], [6.335, 1.157, 23.904], [3.848, 9.902, 22.146], [2.162, 6.158, 16.564], [6.378, 6.403, 21.947], [1.131, 6.399, 21.968], [3.203, 7.777, 16.737], [6.334, 4.654, 23.901], [3.536, 1.149, 23.965], [5.159, 1.211, 20.3], [8.775, 8.151, 23.967], [1.09, 4.65, 23.924], [6.335, 8.159, 23.897], [9.105, 2.896, 22.152], [4.674, 9.885, 18.45], [6.506, 9.944, 19.615], [3.946, 8.007, 18.699], [5.183, 8.057, 20.314], [0.218, 4.712, 20.251], [7.66, 8.308, 19.921], [6.377, 9.91, 21.943], [2.387, 6.4, 23.547], [8.238, 6.494, 18.286], [1.085, 6.534, 19.823], [9.259, 4.683, 18.196], [10.222, 1.148, 22.447], [6.641, 2.787, 19.902], [7.628, 9.901, 23.532], [3.774, 1.418, 16.626], [1.132, 9.901, 21.966], [7.214, 9.589, 17.706], [0.053, 3.084, 18.17], [2.387, 2.899, 23.547], [0.456, 6.102, 17.788], [10.22, 4.648, 22.45], [5.472, 2.953, 18.244], [7.628, 6.401, 23.534], [2.387, 9.9, 23.548], [9.104, 9.899, 22.15], [10.356, 8.04, 20.313], [2.947, 3.236, 19.176], [6.38, 2.899, 21.944], [1.072, 2.703, 19.758], [8.399, 4.076, 16.642], [5.397, 6.428, 18.321], [7.628, 2.897, 23.533], [3.535, 8.15, 23.964], [4.966, 4.653, 22.428], [4.269, 4.614, 18.537], [6.803, 6.476, 19.817], [1.132, 2.894, 21.965], [3.85, 2.902, 22.148], [8.798, 8.407, 17.79], [3.91, 1.367, 18.489], [5.278, 4.683, 20.33], [4.965, 8.154, 22.426], [4.968, 1.152, 22.427], [9.029, 8.107, 15.931], [1.091, 8.152, 23.924], [8.774, 4.647, 23.965], [2.259, 8.408, 19.646], [10.221, 8.15, 22.45], [7.834, 4.428, 19.68], [10.386, 1.149, 20.386], [3.478, 4.76, 16.63], [1.092, 1.152, 23.924], [8.778, 1.147, 23.966], [5.642, 5.024, 14.103], [9.105, 6.4, 22.155], [3.534, 4.652, 23.962], [2.837, 6.086, 18.877], [4.114, 3.197, 10.438], [2.095, 0.851, 19.196], [10.324, 9.667, 18.107], [1.691, 6.006, 14.498], [7.621, 1.148, 19.512], [2.538, 2.748, 14.738], [9.252, 5.745, 14.732], [4.825, 9.817, 15.484], [8.923, 1.287, 17.002], [6.363, 6.816, 15.86], [0.667, 8.972, 14.253], [6.002, 2.818, 15.469]]}, "structure_after_r2SCAN": {"cell_angstrom": [10.5, 10.5, 29.0], "elements": "Si Si Si O O Si O Si O O O O O Si O Si O Si O O O Si O O Si O O O O O Si Si Si O Si Si O Si O O O O Si O Si O O O O O Si Si O O O Si Si O O O Si O O Si O O O O O O O O Hf O O O Hf O O O O O O O O O O O Hf Hf O O O O Hf O Hf Hf Hf Hf Hf O O O O Hf O Hf O Hf Hf O O O O Hf O O Hf O Hf Hf Hf O O Hf Hf O Hf Hf O O O O Hf O O O O O O O O O Rb O O O O Rb Rb Rb Rb Rb Rb Rb", "tags": "100000100111101010100010000011111100110000011010001111111110111101101000122212212212222111111221112121211212122211211122211221112212212111221221111111111111", "positions_angstrom": [[4.87, 5.348, 12.635], [4.351, 6.326, 8.616], [2.448, 8.462, 7.767], [2.838, 4.144, 5.927], [7.627, 9.33, 5.069], [5.653, 1.527, 7.516], [5.294, 0.54, 8.725], [7.677, 0.293, 5.764], [6.146, 0.677, 6.197], [0.568, 4.808, 12.243], [7.133, 7.444, 11.978], [3.776, 6.347, 10.136], [2.102, 7.028, 11.918], [7.079, 5.138, 5.869], [7.88, 9.538, 10.307], [1.261, 4.443, 6.177], [0.965, 2.746, 9.876], [0.442, 7.311, 6.118], [4.476, 8.621, 10.188], [1.574, 8.473, 6.384], [0.241, 3.421, 5.376], [9.214, 2.897, 5.692], [8.425, 5.113, 12.062], [8.537, 1.519, 5.033], [8.112, 7.9, 5.699], [5.745, 7.101, 8.458], [7.882, 7.853, 7.32], [10.353, 6.924, 7.568], [9.527, 4.261, 9.946], [8.82, 9.326, 12.447], [0.354, 7.23, 9.162], [9.437, 9.433, 10.905], [7.284, 6.003, 11.259], [0.902, 5.818, 9.748], [7.291, 6.694, 8.309], [4.309, 4.074, 6.605], [4.619, 6.946, 12.553], [7.276, 9.054, 11.788], [3.362, 9.729, 8.115], [4.557, 2.524, 6.918], [8.149, 4.062, 5.308], [8.451, 0.153, 7.181], [8.473, 1.536, 8.05], [9.944, 8.025, 10.263], [4.239, 10.034, 9.454], [7.405, 5.312, 7.461], [1.496, 8.354, 9.048], [3.285, 7.091, 7.681], [7.002, 2.208, 8.12], [9.685, 7.836, 5.265], [3.636, 7.635, 11.409], [9.691, 4.238, 11.588], [7.853, 6.352, 9.77], [3.289, 4.726, 12.483], [9.734, 2.604, 11.854], [10.264, 1.75, 10.548], [4.325, 10.396, 12.218], [9.066, 1.475, 9.516], [4.215, 1.03, 13.278], [4.376, 4.826, 8.04], [1.934, 5.655, 12.754], [5.917, 5.132, 11.288], [3.835, 0.479, 10.713], [0.509, 4.284, 9.294], [0.984, 4.418, 7.796], [0.05, 0.168, 10.914], [3.405, 9.063, 12.367], [9.368, 2.627, 7.29], [5.978, 9.876, 12.229], [7.318, 6.586, 5.135], [1.026, 5.926, 5.539], [5.529, 4.662, 5.68], [0.805, 9.609, 19.497], [3.861, 6.1, 21.868], [6.348, 0.854, 23.627], [3.861, 9.6, 21.87], [2.189, 5.886, 16.394], [6.39, 6.101, 21.67], [1.143, 6.096, 21.691], [3.191, 7.533, 16.495], [6.347, 4.352, 23.624], [3.548, 0.846, 23.688], [5.158, 0.914, 20.022], [8.788, 7.848, 23.69], [1.102, 4.347, 23.647], [6.348, 7.857, 23.62], [9.117, 2.593, 21.876], [4.66, 9.59, 18.202], [6.488, 9.673, 19.365], [3.942, 7.718, 18.46], [5.189, 7.754, 20.047], [0.204, 4.41, 19.971], [7.646, 8.02, 19.634], [6.39, 9.607, 21.666], [2.399, 6.098, 23.271], [8.231, 6.201, 18.018], [1.074, 6.246, 19.566], [9.258, 4.391, 17.948], [10.235, 0.845, 22.17], [6.624, 2.497, 19.629], [7.64, 9.598, 23.255], [3.678, 1.068, 16.37], [1.144, 9.598, 21.69], [7.212, 9.352, 17.466], [0.078, 2.8, 17.877], [2.399, 2.596, 23.27], [0.432, 5.825, 17.523], [10.232, 4.345, 22.173], [5.448, 2.647, 17.957], [7.64, 6.098, 23.257], [2.399, 9.598, 23.271], [9.117, 9.596, 21.874], [10.333, 7.744, 20.009], [2.938, 2.944, 18.914], [6.392, 2.596, 21.668], [1.063, 2.409, 19.488], [8.401, 3.782, 16.389], [5.381, 6.135, 18.056], [7.64, 2.595, 23.256], [3.548, 7.848, 23.687], [4.979, 4.35, 22.151], [4.266, 4.304, 18.271], [6.794, 6.175, 19.546], [1.145, 2.592, 21.688], [3.863, 2.599, 21.872], [8.781, 8.146, 17.606], [3.889, 1.07, 18.228], [5.278, 4.384, 20.047], [4.978, 7.851, 22.149], [4.98, 0.85, 22.15], [8.956, 7.879, 15.73], [1.104, 7.849, 23.648], [8.786, 4.345, 23.688], [2.254, 8.099, 19.408], [10.233, 7.848, 22.173], [7.824, 4.127, 19.408], [10.382, 0.846, 20.097], [3.492, 4.473, 16.359], [1.104, 0.849, 23.648], [8.79, 0.844, 23.689], [5.614, 4.76, 13.857], [9.118, 6.097, 21.878], [3.546, 4.349, 23.686], [2.816, 5.793, 18.575], [4.094, 3.106, 10.368], [2.086, 0.555, 18.929], [10.385, 9.362, 17.787], [1.676, 5.852, 14.353], [7.621, 0.871, 19.263], [2.409, 2.52, 14.63], [9.337, 5.564, 14.64], [4.955, 9.526, 15.333], [8.902, 1.009, 16.729], [6.391, 6.494, 15.64], [0.789, 8.92, 14.706], [5.942, 2.524, 15.181]]}, "run_times": ["melt and quench of 2 cells with the learned potential PET-MAD, 64 runs (156 atoms): 2,021 to 5,232 s each on 4 vCPUs (AMD EPYC, Intel Xeon).", "r²SCAN relaxation, 121 runs (156 atoms): 140 to 1,164 s each on 16 vCPUs (AMD EPYC, Intel Xeon).", "HSE06 single point, 4 runs (156 atoms): 389 to 1,005 s each on 16 vCPUs (AMD EPYC, Intel Xeon)."]}